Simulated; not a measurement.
{"formula": "PdPb2", "space_group": "I4/mcm", "property": "sound speeds, the Debye temperature, and rough estimates of the thermal conductivity", "method": {"name": "Christoffel's equation for sound, starting from the crystal as relaxed in LAK", "program": "VASP 6.6.1", "run_in": "LAK", "by_quantity": ["Debye temperature, longitudinal speed of sound, transverse speed of sound: LAK, from the elastic constants"], "in_general": "The elastic constants, from strained cells in the ground state's own method, give the speeds and the Debye temperature. Cahill's model gives the conductivity of a glass, and Slack's formula a rough one for the crystal, with no scattering calculated and the anharmonicity guessed from Poisson's ratio. In our test on 51 measured crystals, with r²SCAN's elastic constants, Slack's was typically off by a factor of 2.6, either way. The ground state's own program gives the stresses. Our own scripts fit the elastic constants to them, and apply the published formulas."}, "structure": {"cell": {"a": 7.193, "c": 6.153}, "sites": [["Pd", "4a", 0, 0, 0.25], ["Pb", "8h", 0.1646, 0.6646, 0]], "relaxed_in": "LAK", "starting_structure": "a measured one from the Crystallography Open Database"}, "values": {"longitudinal_sound_speed_of_a_polycrystal_in_km/s": 2.45, "shear_sound_speed_of_a_polycrystal_in_km/s": 1.04, "Debye_mean_of_the_sound_speeds_in_km/s": 1.16, "highest_sound_speed_in_any_direction_in_km/s": 2.62, "lowest_sound_speed_in_any_direction_in_km/s": 0.82, "acoustic_impedance_of_a_polycrystal_in_MRayl": 26.6, "Debye_temperature_from_the_elastic_constants_in_K": 116, "least_lattice_thermal_conductivity_at_300_K_by_Cahill's_model_in_W/(m_K)": 0.28, "lattice_thermal_conductivity_at_300_K_by_Slack's_formula_in_W/(m_K)": null}, "notes_on_the_results": {"notes": ["Sound, from the elastic constants by VASP's LAK: in a polycrystal 2.45 km/s lengthwise and 1.04 in shear, from a bulk modulus of 49.6 GPa, a shear modulus of 11.8 GPa and a density of 10.87 g/cm³. Its acoustic impedance is 26.6 MRayl.", "The three waves' speeds in km/s are 2.62, 1.19 and 0.82 along a; 2.49, 0.82 and 0.82 along c. Over all directions they range from 0.82 to 2.62.", "Debye temperature: 116 K, from a mean speed of 1.16 km/s, which is over the single crystal's directions and weights the slowest waves most.", "Cahill's model gives 0.28 W/(m K) at 300 K for the conductivity that its lattice would have as a glass, which is roughly the least that it could have.", "In LAK it is a metal, whose electrons carry and scatter heat, so Slack's estimate is left out."]}, "run_times": {"this_calculation": ["The learned potential PET-OMat, finite-difference Hessian to precondition DFT's relaxation, 4 runs (6 atoms): 9 to 10 s each on 4 vCPUs (AMD EPYC), summing to 39 s.", "VASP, LAK relaxation in a fixed cell for the elastic constants, 4 runs (6 atoms, 12×12×12 k-mesh): from 9.3 min (3 steps) to 46 min (5 steps) on 32 vCPUs (AMD EPYC), summing to 99 min.", "Together these used 53 vCPU-hours."]}}